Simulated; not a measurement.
{"formula": "CsLaZnSe3", "space_group": "Cmcm", "property": "spin–orbit splittings at the band edges", "method": {"name": "r²SCAN with spin–orbit coupling", "program": "dft", "known_error": "In our tests on 11 semiconductors with no atom heavier than tellurium, r²SCAN's split-off energies were typically 5% under the measured ones (in Carrier and Wei, arXiv:cond-mat/0403409), while its gaps are usually too narrow, and its spin splittings have had only one test against measurement (Sakano et al., arXiv:1205.3005)."}, "notes": ["The bands, and so the gap, were made self-consistent with spin–orbit coupling, with no atom moved.", "The crystal has an inversion, which with time reversal keeps every level twofold, so no band's spins are split.", "The remaining notes are on the crystal's structure and ground state.", "The gap in r²SCAN+rVV10 is typically 20 to 30% too narrow, by our tests."], "caution": "Some of these results are doubtful; see the notes after them.", "values": {"r²SCAN_gap_without_the_coupling_eV": 2.61, "r²SCAN_gap_with_the_coupling_eV": 2.52, "valence_top_at": "Γ", "conduction_bottom_at": "Γ", "valence_spin_splitting_meV": 0, "valence_spin_splitting_coefficient_α_eV_Å": 0, "conduction_spin_splitting_meV": 0, "conduction_spin_splitting_coefficient_α_eV_Å": 0}, "structure": {"cell": {"a": 4.309, "b": 15.659, "c": 11.445}, "sites": [["Cs", "4c", 0, 0.2603, 0.25], ["La", "4a", 0, 0, 0], ["Zn", "4c", 0, 0.5414, 0.25], ["Se", "4c", 0, 0.9464, 0.25], ["Se", "8f", 0, 0.377, 0.5695]], "relaxed_in": "r²SCAN+rVV10", "starting_structure": "a calculated one from the Open Quantum Materials Database"}, "ground_state": {"method": "r²SCAN+rVV10", "program": "dft", "energy_above_hull_meV_per_atom": 0, "magnetic_order": "none"}, "notes_on_the_results": {"notes": ["Without the coupling, the valence edge at Γ has three levels within 123 meV. With it, the second pair of levels there lies 66 meV lower than the first, and the third 172 meV lower. The closest fit to one threefold level has a split-off energy of 103 meV. That doesn't count as a value, since without the coupling another level lies only 71 meV beyond them, and may be among those pairs.", "Without the coupling, the conduction edge isn't a threefold level that lies clear of the other bands, so it gets no split-off energy."]}, "run_times": {"this_property": ["r²SCAN single point, 2 runs (12 atoms): 20 s (24 k-points) and 41 s (120 k-points) on 4 vCPUs (Intel Xeon).", "r²SCAN single point with band energies (12 atoms, 24 k-points, bands at 49 k-points): 10 s on 16 vCPUs (Intel Xeon).", "r²SCAN single point with band energies (12 atoms, 24 k-points, bands at 4 k-points): 14 s on 4 vCPUs (Intel Xeon).", "r²SCAN+SOC single point with band energies (12 atoms, 24 k-points, with a search for the band edges over many further k-points): 39 s on 16 vCPUs (Intel Xeon).", "Together these used 18 vCPU-minutes."]}}